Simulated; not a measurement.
{"title": "A matched pair for the selective deposition of Mo: Mo(CO)₆, with Et₂S as the inhibitor, on Mo(110) and on SiO₂", "precursor": "Mo(CO)₆ [hexacarbonylmolybdenum]", "inhibitor": "Et₂S [diethyl sulfide]", "co-reactant": "H₂ [hydrogen]", "series": ["Selective deposition: Mo(CO)₆ [hexacarbonylmolybdenum], after each inhibitor, on two surfaces. The first is bare Mo(110), and the second is amorphous SiO₂ with 4.1 OH per nm²"], "method": "Plane-wave PAW DFT, on periodic slabs. Learned potentials quenched any glass and proposed the poses and paths, and r²SCAN+rVV10 refined the lowest, so it gives the structures, bond lengths and charges. The other functionals' energies are single points on those structures, with hybrids only where the slab has a gap. A lower pose or path may exist, and only a few sorts of first reaction were searched. On a layer those were up to three sorts at what is left of the surface, and one attack on the inhibitor.", "known_errors": "Such calculations failed our test of whether they predict a measured selectivity. A kinetic rule, which we fixed beforehand, turned their energies into a call of growth on one surface, on the other, or with no selectivity. It was right for 22 of 50 published cases (44%), where always saying “no selectivity” is right for 25. Of the 25 selective cases it got 6 and had 3 backwards, and it called 9 of the other 25 selective. Where all the functionals agreed it was right for 19 of 38. On 24 further cases it got 11, as does that same guess. This tests the slabs, the energies and that rule together, and says nothing of any one energy's accuracy. The simpler comparisons of rates that are given here weren't tested themselves, and neither they nor the methods' agreement should be read as a forecast of whether or where a film grows. Each surface is one small, ideal patch, which is taken to stay as it is. A rate is that of the most reactive site that was found, however scarce, so a face with few such sites can seem as reactive as one with many. Steps, grain boundaries, dirt, later reactions, the precursor's decomposition in the gas and the growth of nuclei are left out, so a ratio of first steps' rates isn't a film's selectivity. This method's transition states missed our check against measurements: r²SCAN+rVV10 put 18 of 19, mostly of small molecules on silicon and metals, lower against the gas than experiments do, and was off by 0.38 eV on average (76% of their mean size, or 3.7 decades in a rate at 250 °C), and rev-vdW-DF2 by 0.30 eV (59%). A second check judged r²SCAN+rVV10's mean errors by pass marks that we fixed beforehand. Its measurements are mostly of small molecules, and its desorptions mostly of weakly bound ones, near 200 K. The 55 free-energy barriers to desorption from metals were 22% off, mostly too high, which passes, but is no better than guessing one value for all (rev-vdW-DF2 was 30% off, mostly too low, and misses). Without Au and Ag r²SCAN+rVV10's error is 32%, which would miss. The 31 on bare oxides and graphite were 18% off, which passes (rev-vdW-DF2 was 29% off, and misses). The 20 prefactors of desorption were 1.5 decades off, mostly too high, which only just passes, but is no better than guessing one value for all. The 16 free-energy barriers to a first reaction on metals were 26% off, mostly too low, which misses (rev-vdW-DF2 was 26% off, mostly too low, and misses). The 14 free-energy barriers to a layer's decomposition on metals were 51% off, mostly too high, which misses, and is no better than guessing one value for all (rev-vdW-DF2 was 50% off, and misses). The worst was four times too high, in a perfect layer that left its fragments no free site, and 3 more layers gave no value. The 10 chances that a precursor reacts at a collision were 4.2 decades off, too high in 8, which misses, and is no better than guessing one value for all (rev-vdW-DF2 was 4.0 decades off, too high in 8, and misses). About half of those references are our estimates from the dose that saturates a face, whereas the calculation is for its best site. The 12 chances that H₂ or CH₄ reacts at a collision with a metal were 1.6 decades off, too high in 12, which passes (rev-vdW-DF2 was 1.0 decades off, too high in 10, and passes). The 43 full layers' densities were 27% off, which misses. On metals the outcome was right for 42 of 43 molecules that react on heating, and 18 of 27 that leave whole, which misses. Another 5 of its slowest cases hadn't ended. No rate was checked for a precursor of Mo, Ru or Hf, on a native oxide, or for any precursor on a layer. The SiO₂ slab isn't in its lowest form. The values here count from the slab as it was prepared, unless they say otherwise.", "definitions": "Energies are electronic ones, in eV, with no zero-point term. A binding energy, a top and a reaction energy count from the surface and the molecule apart, and are negative where they lie lower. A reaction's top is its highest saddle, or what stands in for one, and its products may lie higher still. Its barrier is that top above the whole molecule's bound state, as it's given. No barrier was searched between that state and the gas or a path's start, so the desorption barrier is taken as the binding's size. A reaction's values are those of the site where its path was followed, and its product may lie lower at another. A table of the fastest reaction's rates takes each method's own fastest at each temperature. But on a layer each reaction's way in from the gas was followed too, and gives the top where it's the harder step. A layer's loss counts from the intact layer, with any co-reactant apart. It's that of one of the better-held molecules, so a weaker one may go sooner, and the last ones later. A method that has no value for it is given r²SCAN+rVV10's in the fates. Those and the uptakes are a freshly dosed layer's, before any co-reactant. A star marks what is bound to the surface, and ·H a molecule or ligand that has taken up a hydrogen.", "rates": {"about": "Rates are by transition-state theory, from each named method's energies on r²SCAN+rVV10's structures, with a value for each temperature. The spread is the range of the methods' logarithms. rev-vdW-DF2 and optB88-vdW are close kin, so their agreement shows little. Gases are ideal, with their translation, rigid rotation, symmetry number and spin. Calculated vibrations are r²SCAN+rVV10's harmonic ones, of the whole molecule and of the surface's light atoms that it engages. A small imaginary one counts as real, and any under 50 cm⁻¹ is raised to that. Estimated vibrations come from a rule of ours, which turns a gas's rigid motions into soft vibrations and is fitted to calculated ones, so their prefactors are only typical ones. On 919 calculated states, most of them outside that fit, it misses the free energy's thermal part by 12% on average (about 13-fold in a rate at 280 °C), and by far more with bulky ligands, so it's shifted to match a like calculated state where there is one. For a bulky precursor that is bonded or reacting on an insulator's layer, that shift instead comes from fits of ours to how tightly its structure is held, made on about 4,000 calculated states. With each face left out in turn, they miss those states' thermal part by 5% on average (about threefold in a rate at 250 °C). They're less sure in the most crowded states, and at a top that is no saddle. On a conductor's layer the same fits are used, and are less sure, since they were made on insulators. They're corrected there by half of their mean miss on the clean face, for that precursor or else for others. Every site is taken to cover 0.2 nm², to match the calculated one, to ignore its neighbours and to trap each molecule that strikes it while it's empty. Desorption follows from that by detailed balance. “At once” marks a constant over kT/h, about 10¹³ s⁻¹, where this theory fails and no spread is given. A reaction's rate is how fast an unreacted site is converted for good, if that were its only reaction. A product can fall back until its by-product leaves, or until a further step uses it up, which is assumed to take a second. Only the time that a site spends unreacted is counted, so a rate can exceed that step's. A layer's group that leaves as a molecule counts as lost only once it's in the gas. An H atom that splits off an arriving molecule on a metal is assumed not to return. The rate includes the wait for a molecule, so it can't exceed the collisions, and methods that all reach that limit may still differ on the barrier. Tunnelling, other conformers and a weakly bound molecule's free gliding are left out, so the spread isn't the whole error. These are single steps on an ideal face, and not rates of growth.", "celsius": [150, 250, 350], "pressures_Pa": {"precursor": 10, "inhibitor": 100, "co-reactant": 100}}, "surfaces": {"Mo(110)": {"is": "bare Mo(110)", "work_function_eV": {"r²SCAN+rVV10": 4.74}}, "SiO₂": {"is": "amorphous SiO₂ with 4.1 OH per nm²", "note": "This is one patch of 1.5 nm² of one glass, whose sites differ from each other and from other patches'. It has strained small rings, and hollows about 5 Å deep.", "slab's_band_edges_from_the_vacuum_eV": {"r²SCAN+rVV10": {"highest_filled": -8.15, "lowest_empty": -1.93}, "HSE06-D3(BJ)": {"highest_filled": -9.09, "lowest_empty": -1.75}}}}, "precursor_on_the_clean_surfaces": {"Mo(110)": {"doubts": ["Some of these results are doubtful; see the notes after them."], "whole_molecule": {"held_by": "9 bonds between its C and the face's Mo, 4 bonds between its Mo and the face's Mo and 5 bonds between its O and the face's Mo", "shortest_distances_Å": {"its C to the face's Mo": 2.02, "its Mo to the face's Mo": 2.69, "its O to the face's Mo": 2.12}, "its_most_stretched_bond": "Mo–C, by 22%", "bader_charge_of_the_bound_molecule_e": -3.18, "binding_energy_eV": {"r²SCAN+rVV10": -5.35, "rev-vdW-DF2": -4.77, "optB88-vdW": -4.51, "spread": "0.84 eV (16%)"}, "vibrations": "calculated", "desorption": {"log10_prefactor_per_second_at_250_C": 20.0, "log10_rate_constant_per_second": {"r²SCAN+rVV10": [-44.3, -32.0, -23.7], "rev-vdW-DF2": [-37.4, -26.4, -19.0], "optB88-vdW": [-34.3, -23.9, -16.9], "spread": [10.0, 8.1, 6.8]}}}, "fastest_reaction_by_r²SCAN+rVV10_at_250_C": {"equation": "Mo(CO)₆ → Mo(CO)₅* + CO*", "doubts": ["Some of these results are doubtful; see the notes after them."], "sort": "scission of its Mo–CO bond", "lengths_at_its_top_Å": {"Mo–C, parting": 2.7}, "bader_charge_of_the_gas's_atoms_at_its_end_e": -3.06, "reaction_energy_eV": {"r²SCAN+rVV10": -5.92, "rev-vdW-DF2": -5.3, "optB88-vdW": -5.03, "spread": "0.89 eV (15%)"}, "vibrations": "calculated", "log10_prefactor_per_second_at_250_C": 12.5, "notes_on_the_results": {"doubts": ["One of its bonds parts where no saddle was located, so its saddle is that of another stage.", "Its reaction energy is that of a lower form of the product, to which no way was calculated."]}}, "notes_on_the_results": {"doubts": ["The bound molecule has a bond far longer than in the gas (Mo–C, by 22%), so it's only loosely called whole."]}}, "SiO₂": {"cell": "1.45 nm², 101 atoms before the gas, 1×1 k-points and 540 eV", "whole_molecule": {"held_by": "2 hydrogen bonds between its O and the face's H", "shortest_distances_Å": {"its O to the face's H": 1.9}, "bader_charge_of_the_bound_molecule_e": 0.0, "binding_energy_eV": {"r²SCAN+rVV10": -0.76, "rev-vdW-DF2": -0.64, "optB88-vdW": -0.95, "HSE06-D3(BJ)": -0.89, "ωB97M-V": -0.78, "spread": "0.31 eV (41%)"}, "vibrations": "calculated", "desorption": {"log10_prefactor_per_second_at_250_C": 17.6, "log10_rate_constant_per_second": {"r²SCAN+rVV10": [9.9, 11.4, 12.3], "rev-vdW-DF2": [11.3, 12.5, "at once"], "optB88-vdW": [7.5, 9.5, 10.8], "HSE06-D3(BJ)": [8.3, 10.1, 11.3], "ωB97M-V": [9.6, 11.1, 12.2], "spread": [3.8, 3.0, null]}}}, "fastest_reaction_by_r²SCAN+rVV10_at_250_C": {"equation": "Mo(CO)₆ → Mo(CO)₅* + CO", "sort": "loss of its CO to the gas", "lengths_at_its_top_Å": {"Mo–C, parting": 3.02, "Mo–O, forming": 2.88}, "reaction_energy_with_the_by_product_in_the_gas_eV": {"r²SCAN+rVV10": 0.25, "rev-vdW-DF2": 0.41, "optB88-vdW": 0.06, "HSE06-D3(BJ)": 0.16, "ωB97M-V": 0.05, "spread": "0.36 eV (144%)"}, "desorption_barrier_of_the_by_product_eV": {"r²SCAN+rVV10": 0.11, "rev-vdW-DF2": 0.09, "optB88-vdW": 0.14, "HSE06-D3(BJ)": 0.12, "ωB97M-V": 0.11, "spread": "0.05 eV (45%)"}, "vibrations": "calculated", "log10_prefactor_per_second_at_250_C": 13.3}}}, "inhibitor_on_the_clean_surfaces": {"Mo(110)": {"whole_molecule": {"held_by": "2 bonds between its S and the face's Mo", "shortest_distances_Å": {"its S to the face's Mo": 2.43}, "bader_charge_of_the_bound_molecule_e": -0.2, "binding_energy_eV": {"r²SCAN+rVV10": -2.35, "rev-vdW-DF2": -2.13, "optB88-vdW": -2.1, "spread": "0.25 eV (11%)"}, "vibrations": "calculated", "desorption": {"log10_prefactor_per_second_at_250_C": 17.2, "log10_rate_constant_per_second": {"r²SCAN+rVV10": [-9.8, -4.6, -1.1], "rev-vdW-DF2": [-7.2, -2.5, 0.7], "optB88-vdW": [-6.9, -2.3, 0.8], "spread": [2.9, 2.3, 1.9]}}}, "fastest_reaction_by_r²SCAN+rVV10_at_250_C": {"equation": "Et₂S → C₄H₉S* + H*, by C–H scission", "doubts": ["Some of these results are doubtful; see the notes after them."], "sort": "scission of one of its C–H bonds", "lengths_at_its_top_Å": {"C–H, parting": 1.44}, "bader_charge_of_the_gas's_atoms_at_its_end_e": -1.1, "reaction_energy_eV": {"r²SCAN+rVV10": -2.85, "rev-vdW-DF2": -2.54, "optB88-vdW": -2.43, "spread": "0.42 eV (15%)"}, "vibrations": "calculated", "log10_prefactor_per_second_at_250_C": 12.9, "notes_on_the_results": {"doubts": ["Its reaction energy is that of a lower form of the product, to which no way was calculated."]}}, "other_reactions": [{"equation": "Et₂S → C₂H₅S* + C₂H₅*", "r²SCAN+rVV10": {"reaction_energy_eV": -3.67}}]}, "SiO₂": {"cell": "1.45 nm², 101 atoms before the gas, 1×1 k-points and 540 eV", "whole_molecule": {"held_by": "2 hydrogen bonds between its S and the face's H", "shortest_distances_Å": {"its S to the face's H": 2.28}, "bader_charge_of_the_bound_molecule_e": 0.1, "binding_energy_eV": {"r²SCAN+rVV10": -0.97, "rev-vdW-DF2": -0.97, "optB88-vdW": -1.18, "HSE06-D3(BJ)": -1.1, "ωB97M-V": -0.96, "spread": "0.22 eV (23%)"}, "vibrations": "calculated", "desorption": {"log10_prefactor_per_second_at_250_C": 16.0, "log10_rate_constant_per_second": {"r²SCAN+rVV10": [5.8, 7.8, 9.1], "rev-vdW-DF2": [5.9, 7.8, 9.1], "optB88-vdW": [3.4, 5.9, 7.5], "HSE06-D3(BJ)": [4.4, 6.6, 8.1], "ωB97M-V": [6.0, 7.9, 9.2], "spread": [2.6, 2.0, 1.7]}}}, "reactions": "None was found, of the sorts that are searched."}}, "inhibitor_layers": {"Mo(110)": {"form": "a layer of C₂H₅S and C₂H₅ from Et₂S, held by S–Mo bonds (Et₂S → C₂H₅S* + C₂H₅*)", "molecules_in_the_cell": 4, "molecules_per_nm2": 2.6, "height_Å": 5.2, "bonds_to_the_face_of_its_largest_fragment": {"S–Mo": {"for_each_molecule": 3.0, "mean_Å": 2.44}}, "share_of_the_face_hidden_from_above": 0.88, "widest_opening_from_above_Å": 1.2, "widest_opening_with_one_missing_Å": 3.8, "energy_of_adding_the_first_eV": {"r²SCAN+rVV10": -3.91, "rev-vdW-DF2": -3.54, "optB88-vdW": -3.4, "spread": "0.51 eV (13%)"}, "loss_by_heat": {"equation": "C₂H₅S* → C₂H₅* + S*", "doubts": ["Some of these results are doubtful; see the notes after them."], "reaction_energy_eV": {"r²SCAN+rVV10": -0.54, "rev-vdW-DF2": -0.44, "optB88-vdW": -0.58, "spread": "0.14 eV (26%)"}, "vibrations": "calculated and estimated", "log10_rate_of_crossing_its_top_per_molecule_per_second": {"r²SCAN+rVV10": [7.3, 8.4, 9.3], "rev-vdW-DF2": [7.7, 8.8, 9.6], "optB88-vdW": [8.7, 9.6, 10.2], "spread": [1.4, 1.2, 0.9]}, "notes_on_the_results": {"doubts": ["By r²SCAN+rVV10 at 250 °C its product mostly falls back, so its rate of crossing is an upper limit on its decomposing by this path.", "In C₂H₅S* → C₂H₅* + S* nothing was followed to the gas. Its products lie where the path ended, which may be far above their lowest places. So the molecule may decompose nearly as fast as it crosses that top.", "The layer is crowded, in that its weakest molecule gains 0.8 eV less than a lone one in r²SCAN+rVV10. Any one molecule's loss can relieve that, so a fast loss may only thin the layer."]}}, "loss_by_H₂": {"equation": "C₂H₅S* + H₂ → C₂H₆S + H*", "doubts": ["Some of these results are doubtful; see the notes after them."], "note": "In r²SCAN+rVV10 its top is crossed far faster than this, and the rate is set by the escape of what leaves.", "reaction_energy_with_the_by_product_adsorbed_eV": {"r²SCAN+rVV10": 0.26, "rev-vdW-DF2": 0.37, "optB88-vdW": 0.38, "spread": "0.12 eV (46%)"}, "reaction_energy_with_the_by_product_in_the_gas_eV": {"r²SCAN+rVV10": 1.87, "rev-vdW-DF2": 1.8, "optB88-vdW": 1.83, "spread": "0.07 eV (4%)"}, "vibrations": "calculated", "log10_rate_per_molecule_per_second": {"r²SCAN+rVV10": [-20.4, -13.1, -8.2], "rev-vdW-DF2": [-17.3, -10.7, -6.8], "optB88-vdW": [-17.6, -10.8, -7.1], "spread": [3.1, 2.4, 1.4]}, "notes_on_the_results": {"doubts": ["Its path passes through a minimum at -1.30 eV in r²SCAN+rVV10, and its rate includes the wait there, with another state's vibrations standing in for that minimum's.", "Its saddle is very loose, or another motion's.", "The layer is crowded, in that its weakest molecule gains 0.8 eV less than a lone one in r²SCAN+rVV10. Any one molecule's loss can relieve that, so a fast loss may only thin the layer."]}}}, "SiO₂": {"no_layer": "No layer was built, since by r²SCAN+rVV10 the whole molecule leaves within a second even at 100 °C, and no reaction that was found would leave a lasting product within an hour at 1 kPa and up to 400 °C."}}, "precursor_on_a_full_layer": {"Mo(110)": {"note": "These take the layer as given, though r²SCAN+rVV10 doesn't show it to stay at 150 or 250 or 350 °C.", "cell": "1.54 nm², with 148 atoms in the slab and its layer, 2×2 k-points and a cutoff of 540 eV", "whole_molecule": {"held_by": "no bond or hydrogen bond, going by distances", "shortest_distances_Å": {"its C to an inhibitor's H": 2.74}, "height_of_its_Mo_above_the_undisturbed_layer's_highest_heavy_atom_Å": 2.3, "bader_charge_of_the_bound_molecule_e": -0.12, "binding_energy_eV": {"r²SCAN+rVV10": -0.62, "rev-vdW-DF2": -0.49, "optB88-vdW": -0.66, "spread": "0.17 eV (27%)"}, "vibrations": "estimated", "desorption": {"log10_prefactor_per_second_at_250_C": 16.4, "log10_rate_constant_per_second": {"r²SCAN+rVV10": [10.4, 11.6, 12.3], "rev-vdW-DF2": [11.9, 12.8, "at once"], "optB88-vdW": [9.9, 11.2, 12.0], "spread": [2.0, 1.6, null]}}}}}, "precursor_on_a_layer_with_one_molecule_missing": {"Mo(110)": {"note": "These take the layer as given, though r²SCAN+rVV10 doesn't show it to stay at 150 or 250 or 350 °C.", "cell": "1.54 nm², with 133 atoms in the slab and its layer, 2×2 k-points and a cutoff of 540 eV", "doubts": ["Some of these results are doubtful; see the notes after them."], "whole_molecule": {"held_by": "bonding of its C to the face's Mo, bonding of its O to the face's Mo and bonding of its Mo to the face's Mo", "shortest_distances_Å": {"its C to the face's Mo": 2.01}, "height_of_its_Mo_above_the_undisturbed_layer's_highest_heavy_atom_Å": -1.3, "bader_charge_of_the_bound_molecule_e": -3.67, "binding_energy_eV": {"r²SCAN+rVV10": -4.14, "rev-vdW-DF2": -3.54, "optB88-vdW": -3.39, "spread": "0.75 eV (18%)"}, "vibrations": "estimated", "desorption": {"log10_prefactor_per_second_at_250_C": 20.5, "log10_rate_constant_per_second": {"r²SCAN+rVV10": [-28.3, -18.9, -12.6], "rev-vdW-DF2": [-21.1, -13.1, -7.7], "optB88-vdW": [-19.3, -11.7, -6.5], "spread": [9.0, 7.2, 6.1]}}}, "reactions": "No further reaction was searched, since in the learned potential the precursor reacts freely with the face itself. The products of scission of its Mo–CO bond didn't keep their bonds as DFT relaxed them.", "notes_on_the_results": {"doubts": ["It counts as whole here, but has taken so much charge from the surface that it has all but reacted.", "The search met a form of the layer that lies 0.15 eV below the one that it was given, and its energies count from that.", "The search moved inhibitors by up to 1.7 Å across the face, and the energies include that. No barrier to those moves was calculated, so the layer may block more than this shows."]}}}, "comparison": {"about": "These are calculated steps on ideal slabs, and no forecast of whether or where a film grows, even where the methods agree. A rule that we built on such steps called 22 of 50 published cases of selective deposition rightly (44%), where always saying “no selectivity” gets 25. What follows comes from the same states as the rates above. The precursor's uptake is how often an empty site gains it for at least a second. Where the bound molecule stays that long, every collision is assumed to count, less any that a calculated saddle before that state turns back. Otherwise it's the collisions times the chance of its likeliest reaction that leaves its central atom there. It has a range where a product can fall back or carry that atom off, or where the whole molecule, if it ignored its neighbours, would fill most sites but leaves within a second, as the further step that uses that state up takes a second or no time. Where r²SCAN+rVV10 has a by-product leave within that second, its calculated exit is the further step, and gives no range. By our own criterion the inhibitor stays where a lone molecule takes the layer's form within 100 s at 100 Pa, and then can't return to the gas within a second. A form that loses an H to a metal, or an acidic one to a bare metallic nitride's N or a metal's adsorbed O (whose hop to the metal is assumed), stays instead unless it's over 0.2 eV uphill in free energy, with that H adsorbed or gone as H₂ at 0.1 Pa, and always where we lack the H's energy. The layer is then taken to be complete, unless heat removes one of its molecules, or takes one over the top of a scission on a metal (other than a β hydrogen's), within a second, which may only thin it, and the precursor then has no rate. Nor has it where a form that wouldn't last crosses such a top, or loses one of two fragments other than H, sooner than it returns to the gas. Otherwise, where no form stays the surface is taken to be clean, though a few molecules may still break there, and where only another form does, whose layer wasn't calculated, the precursor has no rate. A layer is full by our own cut-off on what a further molecule gains, and a missing molecule's site is as it was before the inhibitor came. Further bonds, cross-links and reactions of a molecule's leftover ligands are left out, and only a few sorts of loss were searched. A form that has given off a by-product is assumed not to return, though on a hydroxylated oxide it might, by taking a neighbouring OH's proton.", "the_inhibitor's_fate": {"Mo(110)": {"r²SCAN+rVV10": ["thins or decomposes", "thins or decomposes", "thins or decomposes"], "rev-vdW-DF2": ["thins or decomposes", "thins or decomposes", "thins or decomposes"], "optB88-vdW": ["thins or decomposes", "thins or decomposes", "thins or decomposes"]}, "SiO₂": {"r²SCAN+rVV10": ["doesn't stay", "doesn't stay", "doesn't stay"], "rev-vdW-DF2": ["doesn't stay", "doesn't stay", "doesn't stay"], "optB88-vdW": ["doesn't stay", "doesn't stay", "doesn't stay"], "HSE06-D3(BJ)": ["doesn't stay", "doesn't stay", "doesn't stay"], "ωB97M-V": ["doesn't stay", "doesn't stay", "doesn't stay"]}}, "log10_of_the_precursor's_uptake_on_Mo(110)_over_that_on_SiO₂": {"without the inhibitor": {"r²SCAN+rVV10": [9.9, 8.8, 8.1], "rev-vdW-DF2": [11.6, 10.3, 9.3], "optB88-vdW": [7.1, 6.6, 6.2], "spread": [4.5, 3.7, 3.1]}}, "at_250_C": {"the inhibitor": "By r²SCAN+rVV10, on Mo(110) the inhibitor thins or decomposes, and on SiO₂ it doesn't stay. On Mo(110) heat breaks up a better-held molecule of the layer in very roughly 10^-8 s (C₂H₅S* → C₂H₅* + S*, -0.5 eV), though its fragments may rejoin. What that leaves can differ from the calculated gap.", "without the inhibitor": "By r²SCAN+rVV10, on Mo(110) the precursor binds by 5.4 eV and stays, and is assumed to be taken up at every collision, which is an upper limit, as any barrier on its way in is left out. On Mo(110) its bound state already has a bond far longer than in the gas, and so is partly reacted. On SiO₂ the precursor is taken up by reacting (Mo(CO)₆ → Mo(CO)₅* + CO), at about 10^-5 s⁻¹. Its calculated uptake is at least tenfold faster on Mo(110) by all 3 methods."}}, "run_times": {"about": "Measured hours of all the calculations that this pair draws on, most of which other records share. A card is a GPU.", "programs": ["dft", "dft", "PET-MAD-S 1.6.0", "simple-dftd3 1.7"], "r²SCAN+rVV10": {"core_hours": 1118.8}, "rev-vdW-DF2": {"core_hours": 131.18}, "optB88-vdW": {"core_hours": 134.68}, "HSE06-D3(BJ)": {"core_hours": 0.13, "card_hours": 0.03}, "ωB97M-V": {"core_hours": 0.32, "card_hours": 0.08}, "searches, and other runs": {"core_hours": 359.11, "card_hours": 0.12}}}